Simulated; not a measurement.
{"formula": "Tl3CdFe2F9", "space_group": "C2", "property": "refractive index and optical absorption", "method": {"name": "r²SCAN+U by independent particles, moved to HSE06's gap, without excitons, local fields, phonons or spin–orbit coupling", "program": "dft", "known_error": "We have no test on magnets, and in our tests on 54 other crystals with direct gaps over 1.2 eV, it missed the refractive index measured below the gap by 3% on average."}, "notes": ["In a magnet one shift for all transitions is crude, and those within an ion's own shell, which colour many such crystals, are missing. If p, d or f levels of Tl form a band edge, spin–orbit coupling mixes them, which can brighten a weak or forbidden transition, though not one that parity forbids, and can shrink the spread between polarisations.", "Spin–orbit coupling, which is left out, narrows the band gap by an estimated 0.15 eV, and may move the onsets by as much.", "The onsets share the error of HSE06's gap. In our tests on 44 magnetic insulators of 3d metals, HSE06 missed the measured gap, mostly an edge of absorption, by 0.7 eV on average, and was usually too wide.", "Coordinates of k are in the reciprocal axes of the conventional cell.", "The remaining notes are on the crystal's structure and ground state.", "In our tests on five chlorides and bromides, the gap in r²SCAN with a U was up to 1.5 eV too narrow. We have tested no fluoride, whose gap may be several eV too narrow.", "With spin–orbit coupling a gap in r²SCAN+U is usually too narrow, so it needn't be nearer the real one than the gap without.", "r²SCAN+U can choose the wrong magnetic order, or give one to a crystal that really has none.", "With a U, an order of the d orbitals can distort a crystal far more than it really does."], "values": {"refractive_index_at_long_wavelengths": 1.81, "electronic_permittivity": 3.27, "refractive_index_at_589_nm": 1.85, "birefringence_at_long_wavelengths": 0.004, "birefringence_at_589_nm": 0.005, "abbe_number": null, "onset_of_direct_absorption_at_1_per_μm_eV": 4.82, "onset_above_band_gap_eV": 2.28, "onset_of_direct_absorption_at_10_per_μm_eV": 5.14, "direct_absorption_at_589_nm_per_μm": 0, "efficiency_of_an_ideal_solar_cell_0.5_μm_thick_by_direct_absorption_percent": 0.5}, "structure": {"cell": {"a": 10.475, "b": 5.989, "c": 7.371, "beta": 90.74}, "sites": [["Tl", "2a", 0, 0, 0], ["Tl", "4c", 0.1656, 0.49, 0.3312], ["Cd", "2b", 0, 0.989, 0.5], ["Fe", "4c", 0.1674, 0.4948, 0.8418], ["F", "2a", 0, 0.5013, 0], ["F", "4c", 0.087, 0.2453, 0.6775], ["F", "4c", 0.0893, 0.7273, 0.6773], ["F", "4c", 0.1697, 0.9896, 0.3235], ["F", "4c", 0.2482, 0.2603, 0.0016]], "relaxed_in": "r²SCAN+U (U = 2.5 eV on Fe)", "starting_structure": "a calculated one from the Alexandria database"}, "ground_state": {"method": "r²SCAN+U", "program": "dft", "energy_above_hull_meV_per_atom": 0, "magnetic_order": "antiferromagnetic"}, "notes_on_the_results": {"notes": ["Every transition is moved up by 0.52 eV, which makes the least direct gap 2.56 eV, as in HSE06. That is also its band gap, to within 0.02 eV.", "The transition across r²SCAN+U's least direct gap, at the zone-boundary point k = (0.5, 0.5, −0.5), is forbidden or nearly so: its Kane energy 2|p|²/m is under 0.01 eV. The first transition at that point whose mean Kane energy is 1 eV or more lies 2.35 eV higher.", "Direct absorption that is under 1 per μm, but can still matter in a thick piece, begins at the least direct gap of 2.56 eV.", "Some polarisation reaches 1 per μm at 4.78 eV, and at 4.86 eV all of them do, a spread of 0.08 eV. The first polarisation lies at 17° from a and the last at 16° from c, 88° apart.", "Up to 10 eV, the mean ε₂, smoothed by 0.1 eV, has peaks of 3.8 at 7.8 eV and 5.6 at 8.8 eV.", "The mean index rises by 0.0287 from 656 to 486 nm, for an Abbe number of 29.5, which doesn't count, since the crystal absorbs at or near those wavelengths.", "Sunlight (AM1.5G) offers 5.7 mA/cm² above the band gap of 2.54 eV, of which a film 500 nm thick on a mirror, with no reflection at its front, absorbs 0.3. With only the radiative loss of a perfect absorber with that gap, a film's efficiency would be 0.5%.", "The remaining notes are on the crystal's structure and ground state.", "The crystal's relaxation began in space group P-3m1 with 15 atoms in the primitive cell, and didn't keep that symmetry."]}, "run_times": {"this_property": ["HSE06 single point with band energies (15 atoms, 36 k-points, bands at 3 k-points, spin-polarised): 92 s on 16 vCPUs (Intel Xeon).", "r²SCAN+U single point with independent-particle optics (15 atoms, 180 k-points, 90-point k-mesh for the optics, 136 bands, k·p interpolation between the k-points, spin-polarised): 2.1 min on 16 vCPUs (Intel Xeon).", "r²SCAN+U single point with independent-particle optics (15 atoms, 180 k-points, 1 k-point for the optics, 33 empty bands, spin-polarised): 3.0 min on 16 vCPUs (Intel Xeon).", "Together these used 1.8 vCPU-hours."]}}